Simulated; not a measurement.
{"formula": "La2Rh3As", "space_group": "R-3m", "property": "Bader charges", "method": {"name": "r²SCAN, with Bader's analysis of the density", "program": "our DFT code", "known_error": "In our tests on over 100 crystals, our DFT code's and VASP's mean charges of an element differed by 0.01 e in the median, and by about 0.3 e at most, in perchlorates, where our DFT code's match a calculation with all the electrons."}, "notes": ["A Bader charge is not an oxidation state: in a salt it's usually smaller, and in an alloy it also counts how the atoms share the space.", "Our own script averages the atoms' charges, and gives any maximum of the density on a bond between two like atoms of a non-metal or metalloid to those atoms.", "Electrons between the atoms, as in an electride, count as an atom's unless the density has a maximum there."], "values": {"mean_charges_e": {"La": 1.32, "Rh": -0.71, "As": -0.51}, "mean_basin_volumes_Å3": {"La": 19.7, "Rh": 18.7, "As": 17.9}}, "structure": {"cell": {"a": 5.692, "c": 12.11}, "sites": [["La", "6c", 0, 0, 0.3726], ["Rh", "9d", 0.5, 0, 0.5], ["As", "3a", 0, 0, 0]], "relaxed_in": "r²SCAN", "starting_structure": "a calculated one from the Alexandria database"}, "ground_state": {"method": "r²SCAN", "program": "our DFT code", "energy_above_hull_meV_per_atom": 103, "magnetic_order": "none"}, "run_times": {"this_property": ["Our DFT code, r²SCAN single point with Bader charges (6 atoms, 784 k-points): 20 s on 4 vCPUs (AMD EPYC)."]}}